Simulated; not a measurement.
{"formula": "K3Ag2CeCl9", "space_group": "P-3m1", "property": "Bader charges", "method": {"name": "r²SCAN+rVV10, with Bader's analysis of the density", "program": "our DFT code", "known_error": "In our tests on over 100 crystals, our DFT code's and VASP's mean charges of an element differed by 0.01 e in the median, and by about 0.3 e at most, in perchlorates, where our DFT code's match a calculation with all the electrons."}, "notes": ["A Bader charge is not an oxidation state: in a salt it's usually smaller, and in an alloy it also counts how the atoms share the space.", "Our own script averages the atoms' charges, and gives any maximum of the density on a bond between two like atoms of a non-metal or metalloid to those atoms.", "The remaining notes are on the crystal's structure and ground state.", "r²SCAN+rVV10 puts Cu's and Ag's filled d levels too high, so such a compound's gap is typically 1 to 2 eV too narrow, and can close."], "values": {"mean_charges_e": {"K": 0.9, "Ag": 0.67, "Ce": 2.15, "Cl": -0.69}, "mean_basin_volumes_Å3": {"K": 24.5, "Ag": 17.5, "Ce": 17.7, "Cl": 33.5}}, "structure": {"cell": {"a": 7.368, "c": 9.367}, "sites": [["K", "1a", 0, 0, 0], ["K", "2d", "1/3", "2/3", 0.2482], ["Ag", "2d", "1/3", "2/3", 0.8403], ["Ce", "1b", 0, 0, 0.5], ["Cl", "3e", 0.5, 0, 0], ["Cl", "6i", 0.1652, 0.8348, 0.6682]], "relaxed_in": "r²SCAN+rVV10", "starting_structure": "a calculated one from the Alexandria database"}, "ground_state": {"method": "r²SCAN+rVV10", "program": "our DFT code", "energy_above_hull_meV_per_atom": 64, "magnetic_order": "none"}, "notes_on_the_results": {"notes": ["The basins leave out 3% of the cell, where the density is under 0.001 electrons per bohr³."]}, "run_times": {"this_property": ["Our DFT code, r²SCAN+rVV10 single point with Bader charges (15 atoms, 100 k-points): 77 s on 4 vCPUs (Intel Xeon)."]}}